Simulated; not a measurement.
{"formula": "Ta4AlC3", "space_group": "P6_3/mmc", "property": "the optical frequencies, with the atoms that move in each", "method": {"name": "lattice dynamics at Γ, starting from the crystal as relaxed in optB88-vdW", "program": "VASP 6.6.1", "run_in": "optB88-vdW", "as_run": ["VASP calculated the vibrations at Γ from displacements in optB88-vdW, for the relaxed crystal."], "in_general": "The harmonic frequencies at the zone centre of the primitive cell are calculated in the ground state's own method and magnetic order, for a metal or an insulator. They leave out the longitudinal shift, anharmonicity and the rest of the zone, so they can't show that a crystal is stable. Against 15 or more crystals' measurements, r²SCAN's and HSE06's highest frequency was typically 2 or 3% off, more if soft. Our DFT code gives the force constants, or VASP the forces on displaced atoms, from which our own scripts take them. The scripts impose the crystal's symmetry and the acoustic sum rule, and find the modes.", "caveats": ["Two forms have this group. This is β, with some Ta in trigonal prisms of C, and α is calculated apart."]}, "notes": ["VASP calculated the vibrations at Γ from displacements in optB88-vdW, for the relaxed crystal."], "structure": {"cell": {"a": 3.101, "c": 24.696}, "sites": [["Ta", "4f", "1/3", "2/3", 0.0549], ["Ta", "4f", "1/3", "2/3", 0.6597], ["Al", "2c", "1/3", "2/3", 0.25], ["C", "2a", 0, 0, 0], ["C", "4e", 0, 0, 0.1106]], "relaxed_in": "optB88-vdW", "starting_structure": "a calculated one from the Materials Project"}, "values": {"lowest_optical_vibration_at_Γ_in_cm⁻¹": 40, "highest_vibration_at_Γ_without_the_longitudinal_shift_in_cm⁻¹": 702}, "notes_on_the_results": {"notes": ["Optical vibrations at Γ in cm⁻¹, each with the element that has the largest share of its kinetic energy: 40 (×2, 95% Ta), 45 (×2, 92% Ta), 61 (95% Ta), 68 (×2, 97% Ta), 93 (×2, 95% Ta), 94 (92% Ta), 101 (×2, 99% Ta), 122 (×2, 98% Ta), 125 (98% Ta), 125 (×2, 100% Ta), 160 (96% Ta), 177 (99% Ta), 177 (×2, 94% Al), 177 (×2, 93% Al), 199 (99% Ta), 204 (100% Ta), 336 (93% Al), 338 (93% Al), 542 (95% C), 546 (95% C), 546 (×2, 96% C), 546 (×2, 96% C), 612 (×2, 98% C), 612 (×2, 98% C), 623 (×2, 97% C), 624 (×2, 97% C), 635 (98% C), 636 (98% C), 700 (99% C), 702 (99% C).", "Each element's frequency in cm⁻¹, if one of its atoms moved in every primitive cell, all in step, with the other atoms held, as a root mean square over sites and directions: Ta 141, Al 236 and C 599. That leaves out the forces between an atom and its own copies, the nearest 3.1 Å away, so an atom that moved alone could be far faster. The root mean square of all the frequencies at Γ, with the three acoustic ones as zero, is 389 cm⁻¹."]}, "run_times": {"this_calculation": ["VASP, optB88-vdW forces in one displaced cell for Γ phonons, 9 runs (16 atoms, 512 k-points): 7.5 to 20 min each on 16 vCPUs (AMD EPYC), summing to 2.2 h."]}}